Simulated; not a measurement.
{"material": "amorphous Zn₀.₉Zr₀.₁O₁.₁ on GaN", "family": "amorphous insulators on GaN and silicon carbide", "design": {"channel": "GaN", "host": "Zn", "guest": "Zr", "share": 0.1, "nitrogen": 0}, "what": "one cell of amorphous Zn₀.₉Zr₀.₁O₁.₁", "formula": "Zn58Zr6O70", "method": "Quenched from the melt with the learned potential PET-MAD, which also gave the vibrations, and relaxed with its cell in r²SCAN (our DFT code). The gap with vibrations is from one snapshot, so its difference from the gap at rest is noisy. A gap is at Γ. It passes over one filled level for every 20 anions, and up to as many empty ones that are spread over fewer than ten atoms. The optical permittivity is from r²SCAN in VASP.", "check_against_measurements": {"summary": "Barriers for holes were compared with 18 photoemission values from three groups, mostly of simple oxides on GaN. A change of insulator within one group's values was 0.63 eV off, against 1.03 eV for predicting no change, but among the metal oxides alone it was hardly better than predicting no change. Barriers for electrons failed the same check (1.6 eV off, no better than no change), and oxynitrides, the interface's own dipole and the other properties are unchecked.", "properties": {"barrier for holes": {"bar": "missed, with an error in a change of 0.63 eV, where 0.5 was allowed and predicting no change gives 1.03", "least_change_taken_as_resolved": "0.65 eV"}}, "failed": {"barrier for electrons": "an error in a change of 1.63 eV, against a bar of 0.50 and 1.60 for predicting no change"}}, "known_limit": "Against 12 measured cases on GaN and SiC, ten of this method's conduction edges were within about 0.8 eV, as often high as low. MgO's was about 3 eV too low, and that of an oxide of Al and Ti 1.5 eV too high. So a change in the barrier for electrons between insulators was no better than predicting none.", "caveats": ["By our own rule, a cell is partly crystallised if its cations' strongest Bragg peak is over half a perfect crystal's. Glassy ones have 0.15 to 0.4 of it, and some lie between.", "The hybrid's gaps of these glasses can miss those of real films by about 2 eV either way. Silica's is 9.9 eV against a measured 8.9 (Afanas'ev and Stesmans, 2000), and MgO's barriers on GaN are 2.3 eV for holes and 0.1 for electrons, against a measured 1.2 and 2.8 (Supardan and colleagues, 2019)."], "quench_ps": 15.3, "partly_crystallised": false, "density_g_cm3": 5.566, "optical_permittivity_zz": 4.245, "gap_ev": {"r2scan": 1.793, "hse06": 2.973, "dielectric_dependent_pbe0": 3.559, "dielectric_dependent_pbe0_with_vibrations": 3.413}, "cations": {"Zn": {"anions_around": 4.224, "median_bond_angstrom": 2.003}, "Zr": {"anions_around": 6.333, "median_bond_angstrom": 2.137}}, "largest_force_left_ev_angstrom": 0.056, "structure_from_learned_potential": {"lattice_angstrom": [[11.81, 0.0, 0.0], [0.0, 11.81, 0.0], [0.0, 0.0, 11.81]], "sites_fractional": [["O", 0.4358, 0.5369, 0.5663], ["O", 0.9874, 0.8419, 0.1045], ["O", 0.1042, 0.8256, 0.8769], ["Zn", 0.446, 0.5037, 0.1533], ["O", 0.3357, 0.8136, 0.5095], ["Zn", 0.7132, 0.718, 0.3446], ["Zn", 0.7325, 0.9722, 0.3781], ["Zr", 0.1801, 0.7487, 0.4666], ["Zr", 0.2756, 0.8438, 0.9159], ["O", 0.999, 0.0558, 0.6523], ["O", 0.4496, 0.3171, 0.1213], ["Zn", 0.3441, 0.8233, 0.2051], ["Zn", 0.7578, 0.579, 0.1503], ["O", 0.9425, 0.7382, 0.7319], ["Zn", 0.5809, 0.9078, 0.6701], ["Zn", 0.1072, 0.8894, 0.2125], ["O", 0.3454, 0.7025, 0.8383], ["Zn", 0.9351, 0.8221, 0.8679], ["O", 0.2054, 0.6676, 0.6369], ["Zn", 0.5386, 0.1182, 0.5], ["Zn", 0.8229, 0.8491, 0.1225], ["O", 0.5804, 0.8985, 0.8341], ["O", 0.6719, 0.2445, 0.1596], ["O", 0.0444, 0.0812, 0.8926], ["O", 0.511, 0.845, 0.2762], ["Zn", 0.3131, 0.3322, 0.7402], ["O", 0.5199, 0.7515, 0.6618], ["O", 0.382, 0.4621, 0.3025], ["Zn", 0.9876, 0.5517, 0.3173], ["O", 0.1263, 0.4488, 0.2832], ["O", 0.5734, 0.6821, 0.4377], ["O", 0.7535, 0.9316, 0.6703], ["Zn", 0.7177, 0.3183, 0.5615], ["Zn", 0.0733, 0.0135, 0.5102], ["Zn", 0.7393, 0.0905, 0.1187], ["O", 0.0785, 0.8543, 0.5593], ["O", 0.846, 0.0722, 0.458], ["O", 0.0824, 0.2495, 0.4776], ["Zn", 0.7195, 0.4983, 0.843], ["Zn", 0.8921, 0.1606, 0.8931], ["Zn", 0.2038, 0.2059, 0.5794], ["Zn", 0.1263, 0.0356, 0.7606], ["Zn", 0.9224, 0.5852, 0.5533], ["O", 0.2567, 0.2096, 0.9836], ["O", 0.96, 0.2229, 0.2752], ["Zn", 0.082, 0.7205, 0.0411], ["Zn", 0.5484, 0.7275, 0.1449], ["O", 0.8137, 0.4268, 0.1089], ["O", 0.7598, 0.1262, 0.8041], ["O", 0.2381, 0.1796, 0.7437], ["O", 0.6404, 0.4553, 0.5131], ["O", 0.9925, 0.4935, 0.6733], ["Zn", 0.2688, 0.5262, 0.5728], ["O", 0.3376, 0.4316, 0.869], ["Zn", 0.1027, 0.4816, 0.0821], ["O", 0.2531, 0.2108, 0.2646], ["Zn", 0.9163, 0.2644, 0.438], ["Zn", 0.9889, 0.5868, 0.8111], ["Zn", 0.8271, 0.3034, 0.2135], ["Zr", 0.8342, 0.089, 0.6243], ["O", 0.4812, 0.3287, 0.7003], ["O", 0.8041, 0.9818, 0.2251], ["Zn", 0.7676, 0.469, 0.4043], ["O", 0.0568, 0.3332, 0.0497], ["O", 0.5064, 0.1614, 0.8812], ["O", 0.0737, 0.6166, 0.1723], ["Zn", 0.3582, 0.7238, 0.6661], ["O", 0.3961, 0.6616, 0.2239], ["O", 0.7581, 0.3057, 0.3751], ["O", 0.2286, 0.3756, 0.6055], ["Zn", 0.9493, 0.8241, 0.4225], ["Zn", 0.8952, 0.3685, 0.7217], ["O", 0.4839, 0.2598, 0.4217], ["O", 0.5865, 0.5833, 0.7896], ["Zn", 0.3284, 0.9583, 0.599], ["Zn", 0.11, 0.2394, 0.91], ["O", 0.6045, 0.0702, 0.3527], ["Zn", 0.4929, 0.4546, 0.8308], ["O", 0.9373, 0.4462, 0.4504], ["Zn", 0.9294, 0.0606, 0.3001], ["O", 0.8833, 0.136, 0.0547], ["Zn", 0.1076, 0.788, 0.7093], ["Zr", 0.2348, 0.5844, 0.2507], ["Zn", 0.2637, 0.086, 0.1001], ["Zn", 0.4416, 0.5898, 0.3889], ["Zn", 0.5098, 0.9474, 0.9762], ["O", 0.7148, 0.7396, 0.1717], ["O", 0.2519, 0.9253, 0.7403], ["O", 0.7689, 0.6389, 0.5947], ["O", 0.8144, 0.5863, 0.3083], ["Zn", 0.3861, 0.3019, 0.2848], ["O", 0.8602, 0.5373, 0.9005], ["O", 0.9633, 0.3034, 0.852], ["O", 0.4775, 0.7874, 0.0082], ["O", 0.107, 0.0457, 0.1378], ["Zn", 0.4847, 0.8339, 0.4372], ["Zn", 0.9147, 0.4033, 0.9797], ["O", 0.5805, 0.0444, 0.0857], ["Zn", 0.6447, 0.3907, 0.074], ["Zn", 0.2641, 0.5742, 0.9131], ["Zr", 0.6017, 0.6081, 0.6017], ["Zn", 0.528, 0.1971, 0.0447], ["Zn", 0.7288, 0.9635, 0.8451], ["O", 0.8704, 0.2577, 0.5996], ["Zn", 0.5245, 0.7299, 0.8576], ["O", 0.3434, 0.997, 0.2204], ["Zn", 0.819, 0.7912, 0.6234], ["O", 0.3448, 0.9942, 0.9608], ["O", 0.4897, 0.9725, 0.5526], ["O", 0.1022, 0.5866, 0.9345], ["O", 0.2527, 0.5961, 0.4236], ["O", 0.649, 0.1716, 0.6127], ["O", 0.2398, 0.0619, 0.5017], ["O", 0.2794, 0.5069, 0.0828], ["O", 0.2312, 0.8038, 0.0724], ["O", 0.0354, 0.9502, 0.3572], ["Zn", 0.2755, 0.072, 0.3461], ["Zn", 0.5145, 0.0004, 0.2321], ["Zn", 0.3455, 0.1281, 0.8624], ["O", 0.728, 0.3749, 0.7279], ["Zn", 0.4852, 0.3784, 0.5364], ["Zn", 0.3188, 0.3529, 0.0239], ["O", 0.0131, 0.6724, 0.4392], ["Zn", 0.1285, 0.2961, 0.3251], ["Zr", 0.619, 0.2425, 0.7785], ["O", 0.5946, 0.5449, 0.11], ["O", 0.6144, 0.3674, 0.914], ["O", 0.7891, 0.8304, 0.4421], ["O", 0.8337, 0.9061, 0.9534], ["O", 0.2002, 0.7739, 0.2969], ["Zn", 0.621, 0.2335, 0.3185], ["Zn", 0.9919, 0.9906, 0.0215], ["Zn", 0.0652, 0.398, 0.5574], ["Zn", 0.0313, 0.1925, 0.1268]]}, "structure_after_r2scan": {"lattice_angstrom": [[11.469, 0.2, 0.094], [0.2, 12.204, -0.055], [0.094, -0.055, 11.641]], "sites_fractional": [["O", 0.4412, 0.5461, 0.5731], ["O", 0.9836, 0.8292, 0.0871], ["O", 0.1181, 0.858, 0.8624], ["Zn", 0.4474, 0.4949, 0.1441], ["O", 0.3247, 0.8224, 0.5145], ["Zn", 0.6988, 0.7172, 0.3193], ["Zn", 0.74, 0.9818, 0.3675], ["Zr", 0.1621, 0.757, 0.4692], ["Zr", 0.2917, 0.8477, 0.9236], ["O", 0.0108, 0.0662, 0.6597], ["O", 0.4439, 0.3204, 0.12], ["Zn", 0.3482, 0.821, 0.2149], ["Zn", 0.7684, 0.5731, 0.1201], ["O", 0.9304, 0.739, 0.7842], ["Zn", 0.5922, 0.9067, 0.6631], ["Zn", 0.1109, 0.8772, 0.1984], ["O", 0.3422, 0.7053, 0.8305], ["Zn", 0.9489, 0.8325, 0.9131], ["O", 0.1967, 0.6799, 0.6339], ["Zn", 0.5369, 0.1202, 0.4994], ["Zn", 0.8138, 0.8521, 0.1253], ["O", 0.5914, 0.8986, 0.8307], ["O", 0.6625, 0.2389, 0.1554], ["O", 0.043, 0.0883, 0.9034], ["O", 0.513, 0.8417, 0.2742], ["Zn", 0.3075, 0.334, 0.7271], ["O", 0.5258, 0.757, 0.6607], ["O", 0.389, 0.4673, 0.304], ["Zn", 0.9815, 0.5506, 0.3124], ["O", 0.1376, 0.4462, 0.2895], ["O", 0.571, 0.6828, 0.4347], ["O", 0.7671, 0.9377, 0.6656], ["Zn", 0.7154, 0.3229, 0.5583], ["Zn", 0.0506, 0.986, 0.5144], ["Zn", 0.738, 0.0883, 0.1121], ["O", 0.0222, 0.8361, 0.5693], ["O", 0.8658, 0.0591, 0.4565], ["O", 0.086, 0.2606, 0.4885], ["Zn", 0.7128, 0.4873, 0.8532], ["Zn", 0.8913, 0.1716, 0.894], ["Zn", 0.1479, 0.175, 0.6095], ["Zn", 0.1149, 0.0019, 0.7801], ["Zn", 0.9151, 0.5833, 0.5471], ["O", 0.2634, 0.1996, 0.9905], ["O", 0.9771, 0.2163, 0.279], ["Zn", 0.0879, 0.7031, 0.0458], ["Zn", 0.5453, 0.7097, 0.1237], ["O", 0.8147, 0.4109, 0.1168], ["O", 0.7619, 0.1318, 0.8024], ["O", 0.2245, 0.2013, 0.7531], ["O", 0.6503, 0.4648, 0.5112], ["O", 0.9793, 0.4996, 0.6784], ["Zn", 0.2697, 0.5413, 0.5792], ["O", 0.333, 0.4305, 0.8625], ["Zn", 0.1153, 0.4544, 0.12], ["O", 0.2614, 0.2054, 0.2707], ["Zn", 0.9221, 0.2731, 0.4341], ["Zn", 0.9567, 0.5813, 0.8241], ["Zn", 0.8327, 0.2775, 0.2015], ["Zr", 0.8337, 0.094, 0.6219], ["O", 0.4816, 0.3317, 0.6931], ["O", 0.8238, 0.9897, 0.2145], ["Zn", 0.7635, 0.464, 0.3802], ["O", 0.0699, 0.332, 0.0427], ["O", 0.502, 0.1612, 0.8773], ["O", 0.0742, 0.6046, 0.1714], ["Zn", 0.3587, 0.7305, 0.6595], ["O", 0.4011, 0.6581, 0.2122], ["O", 0.7594, 0.3043, 0.3708], ["O", 0.2325, 0.3977, 0.5983], ["Zn", 0.9275, 0.8098, 0.4084], ["Zn", 0.8974, 0.3657, 0.7133], ["O", 0.4847, 0.2665, 0.4255], ["O", 0.5889, 0.5817, 0.7837], ["Zn", 0.3293, 0.9647, 0.6025], ["Zn", 0.1208, 0.235, 0.8929], ["O", 0.6043, 0.0754, 0.3474], ["Zn", 0.4892, 0.4591, 0.8139], ["O", 0.936, 0.4493, 0.4481], ["Zn", 0.96, 0.0535, 0.2942], ["O", 0.88, 0.1652, 0.0626], ["Zn", 0.1047, 0.7302, 0.7593], ["Zr", 0.2419, 0.5903, 0.2551], ["Zn", 0.2676, 0.0827, 0.1094], ["Zn", 0.4455, 0.5888, 0.3942], ["Zn", 0.5215, 0.9433, 0.9769], ["O", 0.7145, 0.7328, 0.1442], ["O", 0.2887, 0.9683, 0.7629], ["O", 0.7791, 0.6677, 0.5979], ["O", 0.8069, 0.5834, 0.2911], ["Zn", 0.3845, 0.3087, 0.2871], ["O", 0.8423, 0.5378, 0.9354], ["O", 0.9638, 0.3075, 0.849], ["O", 0.4741, 0.7882, 0.9947], ["O", 0.0966, 0.0422, 0.1505], ["Zn", 0.4831, 0.8341, 0.4383], ["Zn", 0.9173, 0.3951, 0.9844], ["O", 0.5777, 0.043, 0.088], ["Zn", 0.6453, 0.3823, 0.0752], ["Zn", 0.2667, 0.5721, 0.9115], ["Zr", 0.6154, 0.6162, 0.5979], ["Zn", 0.5188, 0.1928, 0.0448], ["Zn", 0.7358, 0.9722, 0.8393], ["O", 0.8716, 0.2546, 0.595], ["Zn", 0.5301, 0.7318, 0.8425], ["O", 0.335, 0.9895, 0.2342], ["Zn", 0.8631, 0.802, 0.6453], ["O", 0.3513, 0.9903, 0.9823], ["O", 0.4939, 0.9743, 0.5477], ["O", 0.1061, 0.6225, 0.901], ["O", 0.2571, 0.6107, 0.428], ["O", 0.6534, 0.1736, 0.6072], ["O", 0.214, 0.0489, 0.5101], ["O", 0.2797, 0.5065, 0.0778], ["O", 0.2265, 0.8045, 0.0744], ["O", 0.0439, 0.9192, 0.3555], ["Zn", 0.264, 0.0718, 0.3583], ["Zn", 0.5111, 0.9952, 0.2367], ["Zn", 0.3401, 0.1071, 0.8557], ["O", 0.7269, 0.374, 0.7284], ["Zn", 0.4825, 0.3902, 0.5329], ["Zn", 0.3178, 0.3466, 0.0099], ["O", 0.0107, 0.6672, 0.4297], ["Zn", 0.1386, 0.2976, 0.3367], ["Zr", 0.6142, 0.2444, 0.7789], ["O", 0.5962, 0.5406, 0.0926], ["O", 0.6054, 0.3646, 0.9131], ["O", 0.7681, 0.833, 0.4043], ["O", 0.8306, 0.9406, 0.9679], ["O", 0.2011, 0.7629, 0.2945], ["Zn", 0.6193, 0.2336, 0.3172], ["Zn", 0.9757, 0.0102, 0.0351], ["Zn", 0.0726, 0.4099, 0.5565], ["Zn", 0.0497, 0.1985, 0.1233]]}, "run_times": ["r²SCAN and HSE06 on the channel's crystal in our DFT code (4 atoms): 11 s on 16 vCPUs (Intel Xeon).", "melt, quench and vibrations of the glass with PET-MAD, 6 runs (134 atoms): 2,871 to 3,085 s each on 4 vCPUs (AMD EPYC).", "r²SCAN relaxation of the glass in our DFT code, 6 runs (134 atoms): 192 to 820 s each on 16 vCPUs (AMD EPYC, Intel Xeon).", "levels of the glass in our DFT code, once with HSE06 and twice with dielectric-dependent PBE0, 6 runs (134 atoms): 472 to 1,155 s each on 16 vCPUs (AMD EPYC, Intel Xeon).", "melt and quench of the insulator on the channel with PET-MAD, 10 runs (318 atoms): 826 to 4,331 s each on 16 vCPUs (AMD EPYC, Intel Xeon).", "r²SCAN relaxation of the stack in our DFT code, 10 runs (408 atoms): 367 to 699 s each on 16 vCPUs (AMD EPYC, Intel Xeon)."]}